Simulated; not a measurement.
{"formula": "Ba6AsS3Br2", "space_group": "C2/m", "property": "relaxed structure and formation energy", "method": {"name": "r²SCAN+rVV10", "program": "dft"}, "notes": ["A learned potential took the relaxation's first steps, and DFT finished it. No distortion of lower symmetry was looked for, except any that an order of spins or orbitals brings, so the crystal may be unstable against one.", "The hull is built from a list of measured and predicted phases of these elements, in the same method. Most of those were relaxed by a learned potential and then loosely by DFT, which in a few left the potential's cell as it was.", "The states at the Fermi level are averaged over about 0.1 eV.", "A label such as Ba1 counts that element's sites, in the structure's order.", "Our list of phases has no other structure of this formula, so none was compared."], "structure": {"cell": {"a": 7.947, "b": 13.755, "c": 8.001, "beta": 109.29}, "sites": [["Ba", "4i", 0.2309, 0, 0.7344], ["Ba", "8j", 0.2491, 0.16, 0.2673], ["As", "2a", 0, 0, 0], ["S", "2d", 0, 0.5, 0.5], ["S", "4h", 0, 0.1692, 0.5], ["Br", "4g", 0, 0.3335, 0]], "relaxed_in": "r²SCAN+rVV10", "before_relaxation": {"source": "a calculated one from the Alexandria database", "space_group": "C2/m", "cell": {"a": 8.053, "b": 13.935, "c": 8.104, "beta": 109.36}, "sites": [["Ba", "4i", 0.2284, 0, 0.734], ["Ba", "8j", 0.2485, 0.1589, 0.2689], ["As", "2a", 0, 0, 0], ["S", "2d", 0, 0.5, 0.5], ["S", "4h", 0, 0.1689, 0.5], ["Br", "4g", 0, 0.3335, 0]]}}, "values": {"formation_energy_eV_per_atom": -2.189, "energy_above_hull_meV_per_atom": 4, "cohesive_energy_eV_per_atom": 4.57, "band_gap_eV": 0.0, "states_at_fermi_level_per_eV_per_atom": 0.24, "unenhanced_sommerfeld_coefficient_mJ_per_K2_per_mol_of_atoms": 0.57, "density_g_per_cm3": 4.65, "volume_Å3_per_atom": 34.39, "magnetic_order": "none", "dimensions_of_bonding": 3, "is_polar": false, "nearest_neighbours_Å": {"Ba–S": 3.14, "Ba–As": 3.23, "Ba–Br": 3.37}, "neighbours": {"Ba1": "3 S (2 at 3.17 and 1 at 3.28 Å), 1 As at 3.23 Å and 2 Br at 3.37 Å [BaS₃AsBr₂ octahedron, angles 86 to 95°]", "Ba2": "3 S (2 at 3.14 and 1 at 3.24 Å), 1 As at 3.25 Å and 2 Br at 3.37 and 3.38 Å [BaS₃AsBr₂ octahedron, angles 86 to 94°]", "As": "6 Ba (2 at 3.23 and 4 at 3.25 Å)", "S1": "6 Ba (4 at 3.14 and 2 at 3.28 Å)", "S2": "6 Ba (2 at 3.14, 2 at 3.17 and 2 at 3.24 Å)", "Br": "6 Ba (4 at 3.37 and 2 at 3.38 Å)"}, "lowest_mixture_of_other_formulas": [{"formula": "Ba6S5Br", "space_group": "C2/m", "share_of_atoms": 0.5, "formation_energy_eV_per_atom": -2.381, "structure_is_from": "Alexandria"}, {"formula": "Ba6As2SBr3", "space_group": "C2/m", "share_of_atoms": 0.5, "formation_energy_eV_per_atom": -2.006, "structure_is_from": "Alexandria"}], "energy_above_that_mixture_meV_per_atom": 4}, "notes_on_the_results": {"notes": ["Through its 1 As, 3 S and 2 Br, each Ba shares edges with 12 Ba, and corners with 6 Ba (Ba–S/As/Br–Ba 175 to 180°).", "The formation energy is relative to bcc Ba, grey As, orthorhombic S₈ and solid Br₂.", "No moments survive from a start with parallel spins.", "Its Fermi level lies about 0.6 eV above a gap of about 1.2 eV, with 1 electron between them for every 12 atoms."], "on_the_method": {"known_error": "On compounds with a large volume per atom in our tests, it missed measured formation enthalpies by 0.06 eV per atom and volumes by 1.7% on average. Its competing phases and elements may have used any of our builds. Put on one zero, their energies agreed within 0.13 meV per atom in nine of ten, but about one magnetic run in fifty ended in another state."}}, "run_times": {"relaxation_and_ground_state": ["The learned potential PET-MAD, first guess at the structure, which DFT may not use (12 atoms): 12 s on 4 vCPUs (AMD EPYC).", "r²SCAN+rVV10 single point (12 atoms, 3×3×3 k-mesh, spin-polarised): 19 s on 4 vCPUs (Intel Xeon).", "r²SCAN+rVV10 single point, 3 runs (12 atoms): from 8 s (84 k-points, light settings) to 21 s (240 k-points) on 16 vCPUs (Intel Xeon), summing to 45 s.", "r²SCAN+rVV10 relaxation (12 atoms, 96 k-points, 5 steps): 9 s on 16 vCPUs (AMD EPYC).", "r²SCAN+rVV10 single point with band energies (12 atoms, 5×5×5 k-mesh, bands at 193 k-points): 32 s on 16 vCPUs (Intel Xeon).", "Together these used 25 vCPU-minutes."]}}